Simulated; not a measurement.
{"material": "I4/mmm In(101) on Pnma SrZnO₂(001)", "family": "metals on semiconductors and insulators", "design": {"substrate": "SrZnO2", "film": "In", "fit": 1}, "method": "One abrupt interface between two stoichiometric slabs in vacuum, at 0 K, with the film strained to the substrate. Indices are on the axes of each space group's standard setting. Each crystal was relaxed beforehand in r²SCAN+rVV10 in VASP. The learned potential PET-MAD ranked its faces and endings, and with D3 chose the arrangement, and but for magnetic metals and some other magnets set the film's thinning and inner displacements and each slab's far face, which DFT holds as they are. r²SCAN+rVV10 in our DFT code (PAW, 480 eV, dipole correction) relaxed up to 6 Å on each side of the interface, and the same atoms of each slab alone, for up to three pairs of endings. The values are those of the pair with the highest work of separation less the cost of its two cuts, which is the potential's less what the bare slabs gain in DFT. Band edges are those of the unstrained bulk crystals in HSE06, plus any spin–orbit shift from r²SCAN in VASP, lined up by the atoms' potentials in each slab's middle, and followed to the interface along any field there.", "check_against_measurements": {"summary": "The barriers were compared with published measurements on 249 pairs, whatever face was measured and with a pair's two barriers related by its measured gap, and were 0.45 eV off for electrons and 0.53 for holes (root mean square), with the largest misses on wide gaps. Their differences between two substrates under one metal beat predicting none, though for electrons only narrowly without the gaps of over 5 eV, but those between two metals on one substrate didn't: they were 0.44 eV off against 0.38, though 70% of those measured at 0.2 eV or more had the right sign. The works were compared with those of 62 pairs, mostly from liquid drops on ceramics or glass and then raised by 28% (the median by which the solid metals' calculated surface energies exceed their liquids' measured surface tensions), and were 0.76 J/m² too high on average, most of all on nitrides, SiC and diamond, and their differences were worse than predicting none (1.04 against 0.54 J/m²). The dipole is unchecked. Where two metals' barriers were calculated to differ by 0.65 eV or more, the measured difference was typically a third of that, so a ranking of metals is the calculation's, and may not hold in real contacts. The 25 electron barriers that were calculated at 0.6 eV or less, with 1.5 eV or more for holes, were 0.5 eV too low on average. About a fifth of the library was added after this comparison: most of its magnets, ordered alloys and semimetals, every crystal of over 24 atoms, and those with Pr, Nd or a noble gas. Eleven electron barriers with those metals, seven of them Cr's, were then 0.77 eV off, or 0.43 without Cr on BN, which was 2.2 eV too low. Three more were stopped unfinished.", "properties": {"electron barrier": {"bar": "missed, with an error in a change of substrate of 0.63 eV, against a bar of 0.40 and 1.31 for predicting no change", "least_change_taken_as_resolved": "0.65 eV"}, "hole barrier": {"bar": "missed, with an error in a change of substrate of 0.80 eV, against a bar of 0.40 and 1.71 for predicting no change", "least_change_taken_as_resolved": "0.8 eV"}}, "failed": {"a barrier's change between two metals on one substrate": "an error of 0.44 eV, against a bar of 0.40 and 0.38 for predicting no change", "work of separation": "an error in a change of 1.04 J/m², against a bar of 0.45 and 0.54 for predicting no change"}}, "warnings": ["Nothing tests how far the two crystals would react in time, or whether this interface could be grown. Other faces, endings or oxygen contents can give very different values."], "caution": "Some of these results are doubtful; see the notes after them.", "substrate": {"formula": "SrZnO2", "space_group": "Pnma", "face": "(001)", "cells_in_the_ending": 1, "outer_planes_before_relaxing": "O, SrZn at 1.0 Å, O₂ at 2.4 Å", "on_the_relaxed_bare_face": "each element's outermost atom lies at a depth of 0.0 Å for O, 0.7 Å for Zn and 1.0 Å for Sr", "hse06_gap_eV": 3.86, "r2scan_rvv10_gap_without_spin_orbit_coupling_eV": 2.74, "spin_orbit_coupling_included": true, "bare_ionisation_energy_eV": 6.43, "bare_electron_affinity_eV": 2.57}, "film": {"formula": "In", "space_group": "I4/mmm", "face": "(101)", "cells_in_the_ending": 1, "outer_planes_before_relaxing": "In, In at 2.7 Å", "note": "The lattice lengths are the unstrained crystal's, and the bare levels the strained film's.", "bare_work_function_eV": 4.01}, "fit": "2 cells of In(101) on 1 of SrZnO₂(001), with [010] along [010], in 19.3 Å² and 42 atoms; the film is strained by +0.8% and +0.5% in the plane and −0.9% along its normal", "values": {"electron_barrier_eV": 0.45, "hole_barrier_eV": 3.41, "work_of_separation_J_per_m2": 1.11, "shortest_distance_across_A": 2.23, "interface_dipole_eV": 0.99}, "standard_errors": {}, "definitions": {"electron_barrier_eV": "The substrate's conduction edge less the Fermi level.", "hole_barrier_eV": "The Fermi level less the substrate's valence edge.", "work_of_separation_J_per_m2": "The energy to part the interface into two relaxed slabs, with the film still strained.", "shortest_distance_across_A": "The shortest distance between an atom of the substrate and one of the film.", "interface_dipole_eV": "How far joining raises the film's levels against the substrate's, from where a common vacuum level puts them."}, "search": ["the learned potential PET-MAD, with D3's dispersion, relaxed 32 placings, and has a work of separation of 1.16 J/m² for this one", "SrZnO₂ ends, before relaxing and in one cell of its face, in O, SrZn at 1.0 Å, O₂ at 2.4 Å"], "other_endings": [], "bonding": "shortest distance across 2.23 Å (In–O, the film's atom first); contacts within 1.17 times their covalent radii and 0.7 Å of both atoms' shortest: In–O 5.2 per nm² at 2.23 Å, In–Sr 10.4 per nm² at 3.68–3.69 Å", "structure": {"cell_A": [[3.333, 0.0, 0.0], [0.0, 5.791, 0.0], [0.0, 0.0, 48.0]], "symbols": "O Zn Sr O O Sr Zn O O Zn Sr O O Sr Zn O O Zn Sr O O Sr Zn O O Zn Sr O O Sr Zn O In In In In In In In In In In", "substrate_atoms": 32, "positions_from_the_learned_potential_A": [[2.5, 4.41, 6.95], [0.83, 3.94, 7.65], [2.5, 0.88, 7.9], [0.83, 2.44, 8.95], [0.83, 5.42, 9.27], [2.5, 3.9, 10.39], [0.83, 1.1, 10.51], [2.5, 1.49, 11.49], [0.83, 4.29, 12.38], [2.5, 4.61, 13.39], [0.83, 1.78, 13.41], [2.5, 0.29, 14.66], [2.5, 3.19, 14.83], [0.83, 4.68, 16.09], [2.5, 1.71, 16.1], [0.83, 1.39, 17.12], [2.5, 4.4, 18.03], [0.83, 4.08, 19.05], [2.5, 1.11, 19.07], [0.83, 2.61, 20.32], [0.83, 5.5, 20.49], [2.5, 4.01, 21.75], [0.83, 1.18, 21.76], [2.5, 1.5, 22.78], [0.83, 4.32, 23.71], [2.5, 4.72, 24.67], [0.83, 1.89, 24.71], [2.49, 0.38, 25.94], [2.5, 3.32, 26.19], [0.83, 4.82, 27.32], [2.5, 1.83, 27.43], [0.83, 1.37, 28.26], [2.44, 2.69, 41.05], [0.77, 1.71, 38.36], [0.77, 3.61, 35.76], [2.48, 2.57, 33.18], [0.83, 1.43, 30.47], [0.77, 5.58, 41.05], [2.44, 4.61, 38.36], [2.43, 0.72, 35.76], [0.82, 5.48, 33.08], [2.5, 4.25, 30.54]], "relaxed_positions_A": [[2.5, 4.41, 6.95], [0.83, 3.94, 7.65], [2.5, 0.88, 7.9], [0.83, 2.44, 8.95], [0.83, 5.42, 9.27], [2.5, 3.9, 10.39], [0.83, 1.1, 10.51], [2.5, 1.49, 11.49], [0.83, 4.29, 12.38], [2.5, 4.61, 13.39], [0.83, 1.78, 13.41], [2.5, 0.29, 14.66], [2.5, 3.19, 14.83], [0.83, 4.68, 16.09], [2.5, 1.71, 16.1], [0.83, 1.39, 17.12], [2.5, 4.4, 18.03], [0.83, 4.08, 19.05], [2.5, 1.11, 19.07], [0.83, 2.61, 20.32], [0.83, 5.5, 20.49], [2.5, 4.01, 21.75], [0.83, 1.18, 21.76], [2.5, 1.5, 22.78], [0.83, 4.29, 23.68], [2.5, 4.68, 24.67], [0.83, 1.86, 24.72], [2.5, 0.35, 25.92], [2.5, 3.3, 26.17], [0.83, 4.79, 27.33], [2.5, 1.8, 27.42], [0.83, 1.35, 28.22], [2.48, 2.67, 41.12], [0.81, 1.69, 38.43], [0.81, 3.59, 35.83], [2.47, 2.62, 33.27], [0.83, 1.45, 30.45], [0.81, 5.56, 41.12], [2.48, 4.58, 38.43], [2.47, 0.69, 35.83], [0.81, 5.54, 33.19], [2.49, 4.27, 30.58]], "largest_force_eV_per_A": 0.035}, "notes_on_the_results": {"known_limit": "Against measurements of liquid metals on crystals with a gap, this method's works of separation did worse than predicting no change. They are those of ideal, clean faces, and can be many times the measured ones, above all on diamond, SiC and nitrides. ", "warnings": ["The calculated cell of In differs in shape from its measured one by over 5%, so the fit and the strains may not be the real crystal's."]}, "run_times": ["structure search with the learned potential PET-MAD and D3 (42 atoms): 115 s on 16 vCPUs (AMD EPYC).", "r²SCAN+rVV10 potentials and edges of a bulk crystal in our DFT code (16 atoms): 10 s on 16 vCPUs (Intel Xeon).", "HSE06 band edges of a bulk crystal in our DFT code (16 atoms): 8 s on 16 vCPUs (AMD EPYC).", "r²SCAN+rVV10 relaxation of a slab in our DFT code, 3 runs (10 to 42 atoms): 25 to 109 s each on 16 vCPUs (Intel Xeon).", "r²SCAN+rVV10 single point of a slab in our DFT code, 3 runs (10 to 42 atoms): 12 to 132 s each on 16 vCPUs (Intel Xeon)."]}